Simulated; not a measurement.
{"material": "amorphous Ta₅₈Ge₃₀Zr₁₂ oxide", "nominal_atomic_percent": {"Ge": 9.12, "O": 69.6, "Ta": 17.63, "Zr": 3.65}, "how_its_cells_were_made": "The learned potential PET-MAD-S 1.6 cooled 6 melts of about 102 atoms (starting temperature 4100 to 4300 K) at 89 to 95 K/ps, with its pressure corrected to DFT's, to 45% of their starting temperature, and then to 300 K in a few ps. VASP, in r²SCAN+rVV10 without spin, then relaxed each glass's atoms and volume at 0 K. Springs kept the hot anions from pairing. So fast a quench leaves more disorder than a real glass has, and the composition may really crystallise or unmix.", "cells": 6, "density": {"method": "The volume that VASP's r²SCAN+rVV10 gave after the learned potential's quench.", "known_error": "It was 4% from the measured density (root mean square) in 45 oxide glasses and dense films.", "g_per_cm3": 6.15}, "thermal_conductivity": {"method": "Calculated by the harmonic theory of Allen and Feldman, in r²SCAN+rVV10 without spin, by our plane-wave PAW DFT code. That relaxed each cell's atoms again at its volume, to 0.003 eV/Å, and found its force constants by perturbation theory, at 500 eV and Γ. They were interpolated to 4×4×4 wavevectors, with the long-ranged forces of the Born charges. A mode's diffusivity sums its couplings to the others by the heat flux, and we gave that sum's delta function a Gaussian's standard deviation of 1.1 meV, which is four spacings of the lower half of the modes. The modes have Bose–Einstein statistics, and the structure is frozen at every temperature. Anharmonicity, the long free paths of sound waves, any electrons' heat and a film's interfaces are left out.", "known_error": "It usually reads low, and it failed its check on films. For about 55 bulk oxide glasses at room temperature, it gave a median 0.8 of the measured value, and 0.65 to 1.1 for eight in ten. About a quarter of those were measured as diffusivities, which we multiplied by our own heat capacities. For 19 oxide and nitride films the median was 0.8 too, but that range was 0.5 to 1.6, and it predicted the changes between one laboratory's films no better than assuming none. In–Zn and In–Ga–Zn oxides read 0.45 to 0.75, and no oxide of Hf or Zr could be checked. Other temperatures are nearly unchecked, and the cold values can be much lower still, as Si₃N₄'s was at 100 K.", "numerical_tests": "In tests on three to fourteen oxide cells each, other k-points, a higher cutoff or HSE06 moved the value at 300 K by under 2%. Twice the atoms moved Al₂O₃'s by 2%, and SiO₂'s by −1 ± 8%. VASP's force constants, with our own sum, agreed within 3% in two cells.", "cautions": ["Some of these results are doubtful; see the notes after them."], "at_300_k_w_per_m_k": 0.605, "its_standard_error_over_the_cells": 0.02, "by_cell_at_300_k_w_per_m_k": {"1": 0.628, "2": 0.526, "3": 0.654, "4": 0.58, "5": 0.594, "6": 0.644}, "thermal_diffusivity_at_300_k_mm2_per_s": 0.287, "by_temperature_w_per_m_k": {"100 K": 0.333, "150 K": 0.437, "200 K": 0.51, "250 K": 0.564, "300 K": 0.605, "400 K": 0.659, "500 K": 0.691, "600 K": 0.712}, "notes_on_the_results": {"cautions": ["In cell 5, some interpolated modes away from Γ are imaginary, and are left out."]}}, "minimum_thermal_conductivity": {"method": "Cahill and Pohl's formula, for comparison, with the speeds of sound from Voigt's averages of VASP's r²SCAN+rVV10 elastic constants. For those a learned potential proposed how the ions follow a strain.", "known_error": "For about 75 oxides and nitrides, the value at 300 K was a median 1.0 times the measured one, and 0.7 to 1.6 for eight in ten. Such cells' Young's moduli average about a fifth under the measured ones, so the speeds are probably a tenth low.", "longitudinal_and_transverse_speeds_km_per_s": [3.85, 2.15], "at_300_k_w_per_m_k": 0.72, "at_high_temperature_w_per_m_k": 0.77}, "thermodynamics": {"method": "Our harmonic sums over the same r²SCAN+rVV10 modes of our DFT code, at constant volume.", "known_error": "They weren't checked against measurements. They leave out anharmonicity, expansion, the glass transition and the configurational entropy.", "heat_capacity_j_per_g_k": {"100 K": 0.149, "150 K": 0.217, "200 K": 0.27, "250 K": 0.311, "300 K": 0.342, "400 K": 0.385, "500 K": 0.41, "600 K": 0.426}, "vibrational_entropy_at_300_k_j_per_k_and_mole_of_atoms": 20.1, "zero_point_energy_mev_per_atom": 73.5}, "vibrations": {"method": "Our sums over the same harmonic r²SCAN+rVV10 modes and Allen–Feldman diffusivities of our DFT code, with the cells pooled. A participation ratio is 1 where all atoms share a mode's energy equally.", "known_error": "They weren't checked against measurements. In four cells of various glasses, VASP's wavenumbers agreed within about 5 cm⁻¹ (root mean square). So small a cell describes the lowest band poorly, and overstates a localised mode's participation ratio.", "columns": ["per cent of the modes", "their mean diffusivity in mm²/s", "per cent of the conductivity at 300 K", "their mean participation ratio at Γ", "per cent of the infrared intensity at Γ, by the Born charges of every cell"], "by_wavenumber_per_cm": {"0 to 100": [10.9, 0.503, 25.8, 0.26, 0.6], "100 to 200": [17.6, 0.33, 26.6, 0.38, 3.7], "200 to 300": [16.6, 0.272, 19.2, 0.39, 10.4], "300 to 400": [12.3, 0.218, 10.2, 0.33, 11.2], "400 to 500": [11.5, 0.169, 6.5, 0.23, 12.2], "500 to 600": [8.1, 0.153, 3.5, 0.16, 13.6], "600 to 700": [6.4, 0.177, 2.5, 0.14, 20.6], "700 to 800": [6.6, 0.216, 2.6, 0.18, 17.3], "800 to 900": [4.7, 0.307, 2.0, 0.19, 7.0], "900 to 1000": [4.7, 0.182, 1.0, 0.14, 3.0], "1000 to 1100": [0.7, 0.037, 0.0, 0.05, 0.4]}}, "dielectric_response": {"method": "Perturbation theory in r²SCAN+rVV10 by our DFT code, on a shifted 2×2×2 mesh, with the ions' part from the harmonic modes at Γ. One soft mode can dominate that part in a cell, so these are medians over every cell.", "known_error": "These weren't themselves checked against measurements. In 356 oxide cells both constants were a median 2% above those of a method in VASP, whose static constant erred by about 25% against measured oxides. That one was 1.6 to 1.8 times too high for five of nine films with much La or Zr, and only 0.4 to 0.6 of the four highest measured constants, those of Nb₂O₅, SrTa₂O₆, LaLuO₃ and a bismuth borate.", "electronic_dielectric_constant": 3.79, "static_dielectric_constant": 14.2, "mean_born_charges_e": {"Ge": 3.8, "O": -2.25, "Ta": 5.8, "Zr": 5.28}}, "run_times": ["r²SCAN+rVV10 relaxation, perturbation theory with a field and Allen–Feldman sums in our DFT code, 6 runs (99 to 102 atoms): 525 to 1,020 s each on 16 vCPUs (AMD EPYC)."]}